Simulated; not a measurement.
{"formula": "SrPt3Bi3", "space_group": "P6_3/m", "property": "relaxed structure and formation energy", "method": {"name": "r²SCAN+rVV10", "program": "dft", "known_error": "On compounds with a large volume per atom in our tests, it missed measured formation enthalpies by 0.06 eV per atom and volumes by 1.7% on average. Its competing phases and elements may have used any of our builds. Put on one zero, their energies agreed within 0.13 meV per atom in nine of ten, but about one magnetic run in fifty ended in another state."}, "notes": ["A learned potential took the relaxation's first steps, and DFT finished it. No distortion of lower symmetry was looked for, except any that an order of spins or orbitals brings, so the crystal may be unstable against one.", "The values with spin–orbit coupling rest on a further run, with no atom moved. All the others leave it out. In our tests on four compounds of Pb, formation energies lay 0.12 eV per atom below measured enthalpies on average without the coupling, and 0.03 below with it.", "The hull is built from a list of measured and predicted phases of these elements, in the same method. Most of those were relaxed by a learned potential and then loosely by DFT, which in a few left the potential's cell as it was.", "In our tests the cohesive energies of 22 transition metals missed by 0.4 eV per atom on average, and a compound carries its elements' errors in proportion.", "Without spin–orbit coupling, which lowers free atoms of Tl, Pb, Bi and Po, the cohesive energy is too high.", "The states at the Fermi level are averaged over about 0.1 eV.", "The formation energy is relative to fcc Sr (ferromagnetic in r²SCAN+rVV10, unlike the real metal; the moments lower that metal by about 8 meV per Sr atom), fcc Pt and rhombohedral Bi.", "Our list of phases has no other structure of this formula, so none was compared."], "values": {"formation_energy_eV_per_atom": -0.478, "energy_above_hull_meV_per_atom": 68, "cohesive_energy_eV_per_atom": 4.47, "band_gap_eV": 0.0, "states_at_fermi_level_per_eV_per_atom": 0.71, "unenhanced_sommerfeld_coefficient_mJ_per_K2_per_mol_of_atoms": 1.68, "density_g_per_cm3": 12.19, "volume_Å3_per_atom": 25.3, "magnetic_order": "none", "formation_energy_with_spin_orbit_eV_per_atom": -0.39, "band_gap_with_spin_orbit_eV": 0.0, "states_at_fermi_level_with_spin_orbit_per_eV_per_atom": 0.76, "dimensions_of_bonding": 3, "is_polar": false, "nearest_neighbours_Å": {"Pt–Bi": 2.76, "Sr–Pt": 3.22}, "neighbours": {"Sr": "9 Pt (3 at 3.22 and 6 at 3.34 Å) and 3 Bi at 3.68 Å [6 more Bi at 3.88 Å]", "Pt": "4 Bi (1 at 2.76, 2 at 2.81 and 1 at 2.83 Å), 2 Pt at 2.90 Å and 3 Sr (1 at 3.22 and 2 at 3.34 Å)", "Bi": "4 Pt (1 at 2.76, 2 at 2.81 and 1 at 2.83 Å), 4 Bi at 3.54 Å and 1 Sr at 3.68 Å [2 more Sr at 3.88 Å]"}, "lowest_mixture_of_other_formulas": [{"formula": "PtBi2", "space_group": "Pbca", "share_of_atoms": 0.571, "formation_energy_eV_per_atom": -0.274, "structure_is_from": "the Materials Project"}, {"formula": "SrPt2", "space_group": "Fd-3m", "share_of_atoms": 0.286, "formation_energy_eV_per_atom": -0.928, "structure_is_from": "the Materials Project"}, {"formula": "SrPtBi", "space_group": "Pnma", "share_of_atoms": 0.143, "formation_energy_eV_per_atom": -0.868, "structure_is_from": "Alexandria"}], "energy_above_that_mixture_meV_per_atom": 68}, "structure": {"cell": {"a": 9.324, "c": 4.705}, "sites": [["Sr", "2c", "1/3", "2/3", 0.25], ["Pt", "6h", 0.4495, 0.0546, 0.25], ["Bi", "6h", 0.3045, 0.2584, 0.25]], "relaxed_in": "r²SCAN+rVV10", "before_relaxation": {"source": "a calculated one from the Alexandria database", "space_group": "P6_3/m", "cell": {"a": 9.519, "c": 4.737}, "sites": [["Sr", "2c", "1/3", "2/3", 0.25], ["Pt", "6h", 0.4497, 0.0549, 0.25], ["Bi", "6h", 0.3086, 0.2594, 0.25]]}}, "notes_on_the_results": {"notes": ["The relaxed crystal is itself among the listed phases, one from Alexandria.", "No lower state came from starting with parallel or opposed spins."]}, "run_times": {"relaxation_and_ground_state": ["The learned potential PET-MAD, first guess at the structure, which DFT may not use (14 atoms): 8 s on 4 vCPUs (AMD EPYC).", "r²SCAN+rVV10 single point, 5 runs: from 14 s (14 atoms, 128 k-points, light settings) to 49 s (28 atoms, 4×4×4 k-mesh, spin-polarised, light settings) on 4 vCPUs, summing to 2.5 min.", "r²SCAN+rVV10 single point, 6 runs (spin-polarised, light settings): from 14 s (14 atoms, 128 k-points) to 42 s (28 atoms, 64 k-points) on 16 vCPUs, summing to 2.4 min.", "r²SCAN+rVV10 relaxation (14 atoms, 128 k-points, 6 steps): 39 s on 16 vCPUs (Intel Xeon).", "r²SCAN+rVV10 single point with band energies (14 atoms, 225 k-points, bands at 100 k-points): 21 s on 16 vCPUs (Intel Xeon).", "r²SCAN+rVV10 single point with density of states (14 atoms, 96 k-points, 768-point k-mesh for the density of states): 36 s on 4 vCPUs (Intel Xeon 6975P-C).", "r²SCAN+rVV10+SOC single point with density of states (14 atoms, 96 k-points, 768-point k-mesh for the density of states): 4 s on one H100 GPU.", "Together these used 67 vCPU-minutes and 4 s of an H100."]}}